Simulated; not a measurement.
{"material": "amorphous Ti₀.₈La₀.₂O₁.₁₆N₀.₅ on 4H-SiC", "family": "amorphous insulators on GaN and silicon carbide", "design": {"channel": "4H-SiC", "host": "Ti", "guest": "La", "share": 0.2, "nitrogen": 0.3}, "what": "one periodic stack of amorphous Ti₀.₈La₀.₂O₁.₁₆N₀.₅ and 4H-SiC(0001), with two interfaces", "formula": "La7Ti29C120H24N21O49Si120", "method": "Quenched from the melt with the learned potential PET-MAD, and partly relaxed in r²SCAN with the channel's inner planes held. The barriers use this stack's line-up, HSE06 edges for the channel, and dielectric-dependent PBE0 edges for the vibrating glass. The channel is two mirrored halves, whose backs are capped with hydrogen and face each other across a gap.", "check_against_measurements": {"summary": "Barriers for holes were compared with 18 photoemission values from three groups, mostly of simple oxides on GaN. A change of insulator within one group's values was 0.63 eV off, against 1.03 eV for predicting no change, but among the metal oxides alone it was hardly better than predicting no change. Barriers for electrons failed the same check (1.6 eV off, no better than no change), and oxynitrides, the interface's own dipole and the other properties are unchecked.", "properties": {"barrier for holes": {"bar": "missed, with an error in a change of 0.63 eV, where 0.5 was allowed and predicting no change gives 1.03", "least_change_taken_as_resolved": "0.65 eV"}}, "failed": {"barrier for electrons": "an error in a change of 1.63 eV, against a bar of 0.50 and 1.60 for predicting no change"}}, "known_limit": "Against 12 measured cases on GaN and SiC, ten of this method's conduction edges were within about 0.8 eV, as often high as low. MgO's was about 3 eV too low, and that of an oxide of Al and Ti 1.5 eV too high. So a change in the barrier for electrons between insulators was no better than predicting none.", "caveats": ["By our own rule, a cell is partly crystallised if its cations' strongest Bragg peak is over half a perfect crystal's. Glassy ones have 0.15 to 0.4 of it, and some lie between.", "The hybrid's gaps of these glasses can miss those of real films by about 2 eV either way. Silica's is 9.9 eV against a measured 8.9 (Afanas'ev and Stesmans, 2000), and MgO's barriers on GaN are 2.3 eV for holes and 0.1 for electrons, against a measured 1.2 and 2.8 (Supardan and colleagues, 2019)."], "quench_ps": 13.8, "partly_crystallised": false, "strongest_bragg_peak_of_the_cations": 0.305, "barriers_ev": {"electrons": -0.859, "holes": 1.103}, "r2scan_gap_at_one_k_point_ev": 1.123, "largest_force_left_ev_angstrom": 0.058, "structure_from_learned_potential": {"lattice_angstrom": [[9.228, 5.328, 0.0], [-9.228, 5.328, 0.0], [0.0, 0.0, 43.06]], "sites_fractional": [["Si", 0.9999, 0.5028, 0.6353], ["Si", 0.1651, 0.8328, 0.6362], ["Si", 0.0039, 0.0039, 0.6392], ["Si", 0.1657, 0.3381, 0.6372], ["Si", 0.3314, 0.6703, 0.6358], ["Si", 0.3332, 0.1684, 0.6367], ["Si", 0.5009, 0.4995, 0.6361], ["Si", 0.6656, 0.8324, 0.6342], ["Si", 0.5047, 0.0014, 0.6362], ["Si", 0.6681, 0.3333, 0.6361], ["Si", 0.8314, 0.6667, 0.6348], ["Si", 0.8353, 0.1679, 0.6369], ["C", 0.1651, 0.6675, 0.6206], ["C", 0.3346, 0.0013, 0.6229], ["C", 0.1677, 0.1701, 0.6228], ["C", 0.3343, 0.5023, 0.6225], ["C", 0.5001, 0.8342, 0.6207], ["C", 0.5003, 0.3328, 0.6217], ["C", 0.665, 0.6662, 0.6205], ["C", 0.8355, 0.0008, 0.6225], ["C", 0.6692, 0.168, 0.6214], ["C", 0.8331, 0.5003, 0.6209], ["C", 1.0, 0.8362, 0.6223], ["C", 0.9996, 0.3352, 0.6216], ["Si", 0.1661, 0.6667, 0.5776], ["Si", 0.3336, 0.0004, 0.5785], ["Si", 0.1666, 0.1672, 0.5786], ["Si", 0.3334, 0.5003, 0.5784], ["Si", 0.4999, 0.8335, 0.5775], ["Si", 0.4999, 0.3331, 0.578], ["Si", 0.6661, 0.6664, 0.5774], ["Si", 0.8341, 0.0003, 0.5784], ["Si", 0.6673, 0.1669, 0.578], ["Si", 0.8333, 0.4998, 0.5776], ["Si", 0.9999, 0.8343, 0.5784], ["Si", 0.9998, 0.3335, 0.578], ["C", 0.1667, 0.5, 0.5635], ["C", 0.3333, 0.8333, 0.5635], ["C", 0.1667, 1.0, 0.5635], ["C", 0.3333, 0.3333, 0.5635], ["C", 0.5, 0.6667, 0.5635], ["C", 0.5, 0.1667, 0.5635], ["C", 0.6667, 0.5, 0.5635], ["C", 0.8333, 0.8333, 0.5635], ["C", 0.6667, 1.0, 0.5635], ["C", 0.8333, 0.3333, 0.5635], ["C", 0.0, 0.6667, 0.5635], ["C", 0.0, 0.1667, 0.5635], ["Si", 0.1667, 0.5, 0.5195], ["Si", 0.3333, 0.8333, 0.5195], ["Si", 0.1667, 1.0, 0.5195], ["Si", 0.3333, 0.3333, 0.5195], ["Si", 0.5, 0.6667, 0.5195], ["Si", 0.5, 0.1667, 0.5195], ["Si", 0.6667, 0.5, 0.5195], ["Si", 0.8333, 0.8333, 0.5195], ["Si", 0.6667, 1.0, 0.5195], ["Si", 0.8333, 0.3333, 0.5195], ["Si", 0.0, 0.6667, 0.5195], ["Si", 0.0, 0.1667, 0.5195], ["C", 0.1667, 0.6667, 0.5048], ["C", 0.3333, 0.0, 0.5048], ["C", 0.1667, 0.1667, 0.5048], ["C", 0.3333, 0.5, 0.5048], ["C", 0.5, 0.8333, 0.5048], ["C", 0.5, 0.3333, 0.5048], ["C", 0.6667, 0.6667, 0.5048], ["C", 0.8333, 0.0, 0.5048], ["C", 0.6667, 0.1667, 0.5048], ["C", 0.8333, 0.5, 0.5048], ["C", 0.0, 0.8333, 0.5048], ["C", 0.0, 0.3333, 0.5048], ["Si", 0.1667, 0.6667, 0.461], ["Si", 0.3333, 0.0, 0.461], ["Si", 0.1667, 0.1667, 0.461], ["Si", 0.3333, 0.5, 0.461], ["Si", 0.5, 0.8333, 0.461], ["Si", 0.5, 0.3333, 0.461], ["Si", 0.6667, 0.6667, 0.461], ["Si", 0.8333, 0.0, 0.461], ["Si", 0.6667, 0.1667, 0.461], ["Si", 0.8333, 0.5, 0.461], ["Si", 0.0, 0.8333, 0.461], ["Si", 0.0, 0.3333, 0.461], ["C", 1.0, 0.5, 0.4465], ["C", 0.1667, 0.8333, 0.4465], ["C", 0.0, 0.0, 0.4465], ["C", 0.1667, 0.3333, 0.4465], ["C", 0.3333, 0.6667, 0.4465], ["C", 0.3333, 0.1667, 0.4465], ["C", 0.5, 0.5, 0.4465], ["C", 0.6667, 0.8333, 0.4465], ["C", 0.5, 1.0, 0.4465], ["C", 0.6667, 0.3333, 0.4465], ["C", 0.8333, 0.6667, 0.4465], ["C", 0.8333, 0.1667, 0.4465], ["Si", 1.0, 0.5, 0.4025], ["Si", 0.1667, 0.8333, 0.4025], ["Si", 0.0, 0.0, 0.4025], ["Si", 0.1667, 0.3333, 0.4025], ["Si", 0.3333, 0.6667, 0.4025], ["Si", 0.3333, 0.1667, 0.4025], ["Si", 0.5, 0.5, 0.4025], ["Si", 0.6667, 0.8333, 0.4025], ["Si", 0.5, 1.0, 0.4025], ["Si", 0.6667, 0.3333, 0.4025], ["Si", 0.8333, 0.6667, 0.4025], ["Si", 0.8333, 0.1667, 0.4025], ["C", 0.1667, 0.6667, 0.3879], ["C", 0.3333, 0.0, 0.3879], ["C", 0.1667, 0.1667, 0.3879], ["C", 0.3333, 0.5, 0.3879], ["C", 0.5, 0.8333, 0.3879], ["C", 0.5, 0.3333, 0.3879], ["C", 0.6667, 0.6667, 0.3879], ["C", 0.8333, 0.0, 0.3879], ["C", 0.6667, 0.1667, 0.3879], ["C", 0.8333, 0.5, 0.3879], ["C", 0.0, 0.8333, 0.3879], ["C", 0.0, 0.3333, 0.3879], ["H", 0.1667, 0.6667, 0.363], ["H", 0.3333, 0.0, 0.363], ["H", 0.1667, 0.1667, 0.363], ["H", 0.3333, 0.5, 0.363], ["H", 0.5, 0.8333, 0.363], ["H", 0.5, 0.3333, 0.363], ["H", 0.6667, 0.6667, 0.363], ["H", 0.8333, 0.0, 0.363], ["H", 0.6667, 0.1667, 0.363], ["H", 0.8333, 0.5, 0.363], ["H", 0.0, 0.8333, 0.363], ["H", 0.0, 0.3333, 0.363], ["Si", 0.9972, 0.4986, 0.9984], ["Si", 0.1647, 0.8343, 0.9986], ["Si", 0.0072, 0.0099, 0.9989], ["Si", 0.1689, 0.3364, 0.9991], ["Si", 0.3289, 0.6711, 0.999], ["Si", 0.3385, 0.1705, 0.9989], ["Si", 0.4996, 0.5014, 0.9989], ["Si", 0.6651, 0.8306, 0.9989], ["Si", 0.5025, 0.0015, 0.0014], ["Si", 0.667, 0.3304, 0.0005], ["Si", 0.8288, 0.6614, 0.9979], ["Si", 0.8304, 0.1654, 0.0011], ["C", 0.1624, 0.6677, 0.0144], ["C", 0.3327, 0.0005, 0.0134], ["C", 0.1719, 0.1716, 0.0143], ["C", 0.333, 0.5036, 0.0132], ["C", 0.4996, 0.8329, 0.0144], ["C", 0.5011, 0.3353, 0.0142], ["C", 0.6662, 0.6659, 0.0139], ["C", 0.8347, 0.9994, 0.0137], ["C", 0.6666, 0.166, 0.0162], ["C", 0.8328, 0.4995, 0.0141], ["C", 0.9976, 0.835, 0.0121], ["C", 0.0003, 0.3331, 0.0136], ["Si", 0.1657, 0.667, 0.0581], ["Si", 0.3329, 0.9999, 0.0581], ["Si", 0.1677, 0.1677, 0.0583], ["Si", 0.3333, 0.5007, 0.0579], ["Si", 0.4999, 0.8329, 0.0583], ["Si", 0.5, 0.3338, 0.0582], ["Si", 0.6666, 0.6664, 0.058], ["Si", 0.8336, 0.9995, 0.0581], ["Si", 0.6667, 0.1666, 0.0592], ["Si", 0.8335, 0.5003, 0.0581], ["Si", 0.9993, 0.8333, 0.0575], ["Si", 0.0003, 0.3337, 0.0581], ["C", 0.1667, 0.5, 0.073], ["C", 0.3333, 0.8333, 0.073], ["C", 0.1667, 1.0, 0.073], ["C", 0.3333, 0.3333, 0.073], ["C", 0.5, 0.6667, 0.073], ["C", 0.5, 0.1667, 0.073], ["C", 0.6667, 0.5, 0.073], ["C", 0.8333, 0.8333, 0.073], ["C", 0.6667, 1.0, 0.073], ["C", 0.8333, 0.3333, 0.073], ["C", 0.0, 0.6667, 0.073], ["C", 0.0, 0.1667, 0.073], ["Si", 0.1667, 0.5, 0.1169], ["Si", 0.3333, 0.8333, 0.1169], ["Si", 0.1667, 1.0, 0.1169], ["Si", 0.3333, 0.3333, 0.1169], ["Si", 0.5, 0.6667, 0.1169], ["Si", 0.5, 0.1667, 0.1169], ["Si", 0.6667, 0.5, 0.1169], ["Si", 0.8333, 0.8333, 0.1169], ["Si", 0.6667, 1.0, 0.1169], ["Si", 0.8333, 0.3333, 0.1169], ["Si", 0.0, 0.6667, 0.1169], ["Si", 0.0, 0.1667, 0.1169], ["C", 0.1667, 0.6667, 0.1316], ["C", 0.3333, 0.0, 0.1316], ["C", 0.1667, 0.1667, 0.1316], ["C", 0.3333, 0.5, 0.1316], ["C", 0.5, 0.8333, 0.1316], ["C", 0.5, 0.3333, 0.1316], ["C", 0.6667, 0.6667, 0.1316], ["C", 0.8333, 0.0, 0.1316], ["C", 0.6667, 0.1667, 0.1316], ["C", 0.8333, 0.5, 0.1316], ["C", 0.0, 0.8333, 0.1316], ["C", 0.0, 0.3333, 0.1316], ["Si", 0.1667, 0.6667, 0.1754], ["Si", 0.3333, 0.0, 0.1754], ["Si", 0.1667, 0.1667, 0.1754], ["Si", 0.3333, 0.5, 0.1754], ["Si", 0.5, 0.8333, 0.1754], ["Si", 0.5, 0.3333, 0.1754], ["Si", 0.6667, 0.6667, 0.1754], ["Si", 0.8333, 0.0, 0.1754], ["Si", 0.6667, 0.1667, 0.1754], ["Si", 0.8333, 0.5, 0.1754], ["Si", 0.0, 0.8333, 0.1754], ["Si", 0.0, 0.3333, 0.1754], ["C", 1.0, 0.5, 0.1899], ["C", 0.1667, 0.8333, 0.1899], ["C", 0.0, 0.0, 0.1899], ["C", 0.1667, 0.3333, 0.1899], ["C", 0.3333, 0.6667, 0.1899], ["C", 0.3333, 0.1667, 0.1899], ["C", 0.5, 0.5, 0.1899], ["C", 0.6667, 0.8333, 0.1899], ["C", 0.5, 1.0, 0.1899], ["C", 0.6667, 0.3333, 0.1899], ["C", 0.8333, 0.6667, 0.1899], ["C", 0.8333, 0.1667, 0.1899], ["Si", 1.0, 0.5, 0.2339], ["Si", 0.1667, 0.8333, 0.2339], ["Si", 0.0, 0.0, 0.2339], ["Si", 0.1667, 0.3333, 0.2339], ["Si", 0.3333, 0.6667, 0.2339], ["Si", 0.3333, 0.1667, 0.2339], ["Si", 0.5, 0.5, 0.2339], ["Si", 0.6667, 0.8333, 0.2339], ["Si", 0.5, 1.0, 0.2339], ["Si", 0.6667, 0.3333, 0.2339], ["Si", 0.8333, 0.6667, 0.2339], ["Si", 0.8333, 0.1667, 0.2339], ["C", 0.1667, 0.6667, 0.2485], ["C", 0.3333, 0.0, 0.2485], ["C", 0.1667, 0.1667, 0.2485], ["C", 0.3333, 0.5, 0.2485], ["C", 0.5, 0.8333, 0.2485], ["C", 0.5, 0.3333, 0.2485], ["C", 0.6667, 0.6667, 0.2485], ["C", 0.8333, 0.0, 0.2485], ["C", 0.6667, 0.1667, 0.2485], ["C", 0.8333, 0.5, 0.2485], ["C", 0.0, 0.8333, 0.2485], ["C", 0.0, 0.3333, 0.2485], ["H", 0.1667, 0.6667, 0.2734], ["H", 0.3333, 0.0, 0.2734], ["H", 0.1667, 0.1667, 0.2734], ["H", 0.3333, 0.5, 0.2734], ["H", 0.5, 0.8333, 0.2734], ["H", 0.5, 0.3333, 0.2734], ["H", 0.6667, 0.6667, 0.2734], ["H", 0.8333, 0.0, 0.2734], ["H", 0.6667, 0.1667, 0.2734], ["H", 0.8333, 0.5, 0.2734], ["H", 0.0, 0.8333, 0.2734], ["H", 0.0, 0.3333, 0.2734], ["O", 0.0339, 0.0408, 0.9603], ["O", 0.8676, 0.5049, 0.7814], ["Ti", 0.807, 0.3927, 0.8631], ["O", 0.3317, 0.5248, 0.7856], ["N", 0.3658, 0.0171, 0.7871], ["O", 0.8158, 0.648, 0.9596], ["Ti", 0.6948, 0.1778, 0.704], ["O", 0.17, 0.7961, 0.8949], ["Ti", 0.2158, 0.1993, 0.9373], ["O", 0.1563, 0.353, 0.6747], ["O", 0.849, 0.3457, 0.721], ["N", 0.9901, 0.5342, 0.8452], ["N", 0.6978, 0.6948, 0.7759], ["Ti", 0.0311, 0.352, 0.7062], ["O", 0.5851, 0.3138, 0.7992], ["O", 0.2133, 0.3545, 0.8443], ["O", 0.7889, 0.9677, 0.7829], ["Ti", 0.6668, 0.6659, 0.6974], ["N", 0.3242, 0.6884, 0.8446], ["O", 0.5148, 0.5419, 0.8354], ["N", 0.3114, 0.6816, 0.9593], ["O", 0.7113, 0.4875, 0.8701], ["O", 0.6645, 0.3172, 0.9632], ["Ti", 0.839, 0.8571, 0.807], ["La", 0.5073, 0.4481, 0.7747], ["N", 0.8085, 0.8283, 0.7248], ["O", 0.8338, 0.6733, 0.8238], ["N", 0.2944, 0.1652, 0.8252], ["O", 0.1615, 0.8335, 0.9594], ["N", 0.9148, 0.8086, 0.8749], ["Ti", 0.1611, 0.6467, 0.8684], ["O", 0.161, 0.532, 0.7267], ["O", 0.9801, 0.661, 0.7236], ["Ti", 0.8561, 0.7139, 0.7501], ["O", 0.4666, 0.9902, 0.8408], ["O", 0.5159, 0.01, 0.9632], ["O", 0.4993, 0.5025, 0.9607], ["Ti", 0.4859, 0.0007, 0.7578], ["N", 0.3384, 0.828, 0.7271], ["La", 0.6325, 0.4329, 0.9263], ["Ti", 0.179, 0.1576, 0.7177], ["O", 0.6569, 0.9896, 0.7234], ["O", 0.8085, 0.0313, 0.9108], ["O", 0.3363, 0.3573, 0.9058], ["Ti", 0.4735, 0.167, 0.8267], ["Ti", 0.7836, 0.3089, 0.7929], ["Ti", 0.4805, 0.8242, 0.6995], ["Ti", 0.6627, 0.9842, 0.941], ["O", 0.5111, 0.4942, 0.6742], ["Ti", 0.2987, 0.6601, 0.7604], ["O", 0.5251, 0.9125, 0.9072], ["O", 0.9488, 0.2876, 0.7993], ["O", 0.6564, 0.8185, 0.6727], ["La", 0.6799, 0.0071, 0.8634], ["O", 0.9278, 0.2019, 0.8609], ["N", 0.1811, 0.0775, 0.896], ["N", 0.9977, 0.4962, 0.9583], ["N", 0.3261, 0.6939, 0.6747], ["Ti", 0.1023, 0.902, 0.8688], ["N", 0.6601, 0.8296, 0.9585], ["O", 0.7819, 0.3126, 0.9004], ["O", 0.015, 0.0381, 0.8176], ["O", 0.713, 0.8275, 0.8394], ["O", 0.8152, 0.1554, 0.963], ["Ti", 0.1776, 0.7035, 0.7023], ["O", 0.6466, 0.6636, 0.8997], ["Ti", 0.8753, 0.0262, 0.7032], ["O", 0.6714, 0.157, 0.7691], ["O", 0.1725, 0.3312, 0.96], ["Ti", 0.3368, 0.8446, 0.8145], ["La", 0.8747, 0.8486, 0.9279], ["O", 0.177, 0.0688, 0.7524], ["Ti", 0.4946, 0.3003, 0.7007], ["N", 0.3443, 0.1737, 0.9578], ["La", 0.4269, 0.6163, 0.923], ["Ti", 0.3484, 0.5361, 0.8288], ["Ti", 0.6564, 0.8303, 0.7572], ["Ti", 0.8376, 0.5143, 0.6999], ["O", 0.4676, 0.2181, 0.8719], ["N", 0.8411, 0.1702, 0.677], ["N", 0.4716, 0.8334, 0.7786], ["Ti", 0.9864, 0.6521, 0.811], ["O", 0.9987, 0.5116, 0.674], ["O", 0.1638, 0.5485, 0.9037], ["O", 0.3366, 0.1787, 0.6755], ["O", 0.5288, 0.0025, 0.6737], ["O", 0.7137, 0.2417, 0.8352], ["La", 0.9702, 0.2954, 0.9231], ["Ti", 0.7171, 0.6655, 0.8606], ["O", 0.3658, 0.3237, 0.7267], ["O", 0.5111, 0.6906, 0.7254], ["Ti", 0.307, 0.2371, 0.8707], ["O", 0.1598, 0.8236, 0.6737], ["N", 0.0235, 0.191, 0.7257], ["Ti", 0.185, 0.0114, 0.7962], ["N", 0.8093, 0.6477, 0.6739], ["N", 0.6678, 0.3267, 0.6762], ["O", 0.1776, 0.681, 0.7855], ["O", 0.6821, 0.5188, 0.7252], ["La", 0.3672, 0.9989, 0.9229], ["O", 0.5146, 0.1648, 0.723], ["Ti", 0.1441, 0.6553, 0.9409], ["N", 0.1543, 0.8418, 0.829], ["O", 0.9916, 0.826, 0.7799], ["N", 0.0153, 0.023, 0.6789], ["Ti", 0.0279, 0.2217, 0.8276]]}, "structure_after_r2scan": {"lattice_angstrom": [[9.228, 5.328, 0.0], [-9.228, 5.328, 0.0], [0.0, 0.0, 43.06]], "sites_fractional": [["Si", 0.9991, 0.4998, 0.6353], ["Si", 0.1638, 0.8298, 0.6368], ["Si", 0.0037, 0.0012, 0.639], ["Si", 0.1649, 0.335, 0.6373], ["Si", 0.3304, 0.6677, 0.6361], ["Si", 0.3306, 0.1642, 0.6362], ["Si", 0.4988, 0.4965, 0.6364], ["Si", 0.6656, 0.8312, 0.6344], ["Si", 0.5034, 0.9992, 0.6363], ["Si", 0.6663, 0.3307, 0.6364], ["Si", 0.8312, 0.6643, 0.6353], ["Si", 0.8345, 0.166, 0.6372], ["C", 0.1643, 0.6653, 0.621], ["C", 0.3333, 0.9982, 0.6231], ["C", 0.1666, 0.1679, 0.6227], ["C", 0.3332, 0.4999, 0.6229], ["C", 0.4997, 0.8324, 0.6211], ["C", 0.4986, 0.3304, 0.622], ["C", 0.6642, 0.6641, 0.6211], ["C", 0.8349, 0.999, 0.6227], ["C", 0.668, 0.1659, 0.6217], ["C", 0.8322, 0.498, 0.6213], ["C", 0.9995, 0.8337, 0.6226], ["C", 0.9992, 0.333, 0.6219], ["Si", 0.166, 0.6663, 0.5777], ["Si", 0.3333, 0.9996, 0.5784], ["Si", 0.1663, 0.1668, 0.5784], ["Si", 0.3332, 0.4999, 0.5784], ["Si", 0.4998, 0.8331, 0.5776], ["Si", 0.4997, 0.3327, 0.578], ["Si", 0.6659, 0.666, 0.5776], ["Si", 0.834, 1.0, 0.5784], ["Si", 0.6671, 0.1666, 0.578], ["Si", 0.8331, 0.4994, 0.5777], ["Si", 0.9998, 0.8337, 0.5784], ["Si", 0.9996, 0.3331, 0.578], ["C", 0.1667, 0.5, 0.5635], ["C", 0.3333, 0.8333, 0.5635], ["C", 0.1667, 1.0, 0.5635], ["C", 0.3333, 0.3333, 0.5635], ["C", 0.5, 0.6667, 0.5635], ["C", 0.5, 0.1667, 0.5635], ["C", 0.6667, 0.5, 0.5635], ["C", 0.8333, 0.8333, 0.5635], ["C", 0.6667, 1.0, 0.5635], ["C", 0.8333, 0.3333, 0.5635], ["C", 0.0, 0.6667, 0.5635], ["C", 0.0, 0.1667, 0.5635], ["Si", 0.1667, 0.5, 0.5195], ["Si", 0.3333, 0.8333, 0.5195], ["Si", 0.1667, 1.0, 0.5195], ["Si", 0.3333, 0.3333, 0.5195], ["Si", 0.5, 0.6667, 0.5195], ["Si", 0.5, 0.1667, 0.5195], ["Si", 0.6667, 0.5, 0.5195], ["Si", 0.8333, 0.8333, 0.5195], ["Si", 0.6667, 1.0, 0.5195], ["Si", 0.8333, 0.3333, 0.5195], ["Si", 0.0, 0.6667, 0.5195], ["Si", 0.0, 0.1667, 0.5195], ["C", 0.1667, 0.6667, 0.5048], ["C", 0.3333, 0.0, 0.5048], ["C", 0.1667, 0.1667, 0.5048], ["C", 0.3333, 0.5, 0.5048], ["C", 0.5, 0.8333, 0.5048], ["C", 0.5, 0.3333, 0.5048], ["C", 0.6667, 0.6667, 0.5048], ["C", 0.8333, 0.0, 0.5048], ["C", 0.6667, 0.1667, 0.5048], ["C", 0.8333, 0.5, 0.5048], ["C", 0.0, 0.8333, 0.5048], ["C", 0.0, 0.3333, 0.5048], ["Si", 0.1667, 0.6667, 0.461], ["Si", 0.3333, 0.0, 0.461], ["Si", 0.1667, 0.1667, 0.461], ["Si", 0.3333, 0.5, 0.461], ["Si", 0.5, 0.8333, 0.461], ["Si", 0.5, 0.3333, 0.461], ["Si", 0.6667, 0.6667, 0.461], ["Si", 0.8333, 0.0, 0.461], ["Si", 0.6667, 0.1667, 0.461], ["Si", 0.8333, 0.5, 0.461], ["Si", 0.0, 0.8333, 0.461], ["Si", 0.0, 0.3333, 0.461], ["C", 1.0, 0.5, 0.4465], ["C", 0.1667, 0.8333, 0.4465], ["C", 0.0, 0.0, 0.4465], ["C", 0.1667, 0.3333, 0.4465], ["C", 0.3333, 0.6667, 0.4465], ["C", 0.3333, 0.1667, 0.4465], ["C", 0.5, 0.5, 0.4465], ["C", 0.6667, 0.8333, 0.4465], ["C", 0.5, 1.0, 0.4465], ["C", 0.6667, 0.3333, 0.4465], ["C", 0.8333, 0.6667, 0.4465], ["C", 0.8333, 0.1667, 0.4465], ["Si", 1.0, 0.5, 0.4025], ["Si", 0.1667, 0.8333, 0.4025], ["Si", 0.0, 0.0, 0.4025], ["Si", 0.1667, 0.3333, 0.4025], ["Si", 0.3333, 0.6667, 0.4025], ["Si", 0.3333, 0.1667, 0.4025], ["Si", 0.5, 0.5, 0.4025], ["Si", 0.6667, 0.8333, 0.4025], ["Si", 0.5, 1.0, 0.4025], ["Si", 0.6667, 0.3333, 0.4025], ["Si", 0.8333, 0.6667, 0.4025], ["Si", 0.8333, 0.1667, 0.4025], ["C", 0.1667, 0.6667, 0.3879], ["C", 0.3333, 0.0, 0.3879], ["C", 0.1667, 0.1667, 0.3879], ["C", 0.3333, 0.5, 0.3879], ["C", 0.5, 0.8333, 0.3879], ["C", 0.5, 0.3333, 0.3879], ["C", 0.6667, 0.6667, 0.3879], ["C", 0.8333, 0.0, 0.3879], ["C", 0.6667, 0.1667, 0.3879], ["C", 0.8333, 0.5, 0.3879], ["C", 0.0, 0.8333, 0.3879], ["C", 0.0, 0.3333, 0.3879], ["H", 0.1667, 0.6667, 0.363], ["H", 0.3333, 0.0, 0.363], ["H", 0.1667, 0.1667, 0.363], ["H", 0.3333, 0.5, 0.363], ["H", 0.5, 0.8333, 0.363], ["H", 0.5, 0.3333, 0.363], ["H", 0.6667, 0.6667, 0.363], ["H", 0.8333, 0.0, 0.363], ["H", 0.6667, 0.1667, 0.363], ["H", 0.8333, 0.5, 0.363], ["H", 0.0, 0.8333, 0.363], ["H", 0.0, 0.3333, 0.363], ["Si", 0.9977, 0.4987, 0.9991], ["Si", 0.1649, 0.8338, 0.9991], ["Si", 0.0067, 0.0083, 0.0002], ["Si", 0.1676, 0.3349, 0.9999], ["Si", 0.33, 0.6701, 0.9994], ["Si", 0.3393, 0.1701, 0.9997], ["Si", 0.4992, 0.5025, 0.9995], ["Si", 0.6662, 0.8314, 0.9999], ["Si", 0.5034, 0.0014, 0.0017], ["Si", 0.6685, 0.3314, 0.0008], ["Si", 0.8287, 0.6614, 0.9985], ["Si", 0.8313, 0.166, 0.0017], ["C", 0.1636, 0.6677, 0.0146], ["C", 0.3335, 0.9999, 0.0138], ["C", 0.1722, 0.171, 0.015], ["C", 0.3324, 0.5026, 0.0138], ["C", 0.5, 0.8328, 0.0148], ["C", 0.5023, 0.3363, 0.0144], ["C", 0.6663, 0.6659, 0.0145], ["C", 0.8352, 0.0001, 0.0144], ["C", 0.667, 0.1665, 0.0164], ["C", 0.8336, 0.4998, 0.0146], ["C", 0.9981, 0.8342, 0.0127], ["C", 0.0003, 0.3332, 0.0142], ["Si", 0.1658, 0.6668, 0.0582], ["Si", 0.333, 0.9997, 0.0582], ["Si", 0.1679, 0.1677, 0.0586], ["Si", 0.3331, 0.5005, 0.058], ["Si", 0.4998, 0.8327, 0.0584], ["Si", 0.5002, 0.334, 0.0582], ["Si", 0.6666, 0.6664, 0.0582], ["Si", 0.8336, 0.9995, 0.0584], ["Si", 0.6667, 0.1667, 0.0592], ["Si", 0.8336, 0.5002, 0.0582], ["Si", 0.9992, 0.833, 0.0577], ["Si", 0.0002, 0.3336, 0.0583], ["C", 0.1667, 0.5, 0.073], ["C", 0.3333, 0.8333, 0.073], ["C", 0.1667, 1.0, 0.073], ["C", 0.3333, 0.3333, 0.073], ["C", 0.5, 0.6667, 0.073], ["C", 0.5, 0.1667, 0.073], ["C", 0.6667, 0.5, 0.073], ["C", 0.8333, 0.8333, 0.073], ["C", 0.6667, 1.0, 0.073], ["C", 0.8333, 0.3333, 0.073], ["C", 0.0, 0.6667, 0.073], ["C", 0.0, 0.1667, 0.073], ["Si", 0.1667, 0.5, 0.1169], ["Si", 0.3333, 0.8333, 0.1169], ["Si", 0.1667, 1.0, 0.1169], ["Si", 0.3333, 0.3333, 0.1169], ["Si", 0.5, 0.6667, 0.1169], ["Si", 0.5, 0.1667, 0.1169], ["Si", 0.6667, 0.5, 0.1169], ["Si", 0.8333, 0.8333, 0.1169], ["Si", 0.6667, 1.0, 0.1169], ["Si", 0.8333, 0.3333, 0.1169], ["Si", 0.0, 0.6667, 0.1169], ["Si", 0.0, 0.1667, 0.1169], ["C", 0.1667, 0.6667, 0.1316], ["C", 0.3333, 0.0, 0.1316], ["C", 0.1667, 0.1667, 0.1316], ["C", 0.3333, 0.5, 0.1316], ["C", 0.5, 0.8333, 0.1316], ["C", 0.5, 0.3333, 0.1316], ["C", 0.6667, 0.6667, 0.1316], ["C", 0.8333, 0.0, 0.1316], ["C", 0.6667, 0.1667, 0.1316], ["C", 0.8333, 0.5, 0.1316], ["C", 0.0, 0.8333, 0.1316], ["C", 0.0, 0.3333, 0.1316], ["Si", 0.1667, 0.6667, 0.1754], ["Si", 0.3333, 0.0, 0.1754], ["Si", 0.1667, 0.1667, 0.1754], ["Si", 0.3333, 0.5, 0.1754], ["Si", 0.5, 0.8333, 0.1754], ["Si", 0.5, 0.3333, 0.1754], ["Si", 0.6667, 0.6667, 0.1754], ["Si", 0.8333, 0.0, 0.1754], ["Si", 0.6667, 0.1667, 0.1754], ["Si", 0.8333, 0.5, 0.1754], ["Si", 0.0, 0.8333, 0.1754], ["Si", 0.0, 0.3333, 0.1754], ["C", 1.0, 0.5, 0.1899], ["C", 0.1667, 0.8333, 0.1899], ["C", 0.0, 0.0, 0.1899], ["C", 0.1667, 0.3333, 0.1899], ["C", 0.3333, 0.6667, 0.1899], ["C", 0.3333, 0.1667, 0.1899], ["C", 0.5, 0.5, 0.1899], ["C", 0.6667, 0.8333, 0.1899], ["C", 0.5, 1.0, 0.1899], ["C", 0.6667, 0.3333, 0.1899], ["C", 0.8333, 0.6667, 0.1899], ["C", 0.8333, 0.1667, 0.1899], ["Si", 1.0, 0.5, 0.2339], ["Si", 0.1667, 0.8333, 0.2339], ["Si", 0.0, 0.0, 0.2339], ["Si", 0.1667, 0.3333, 0.2339], ["Si", 0.3333, 0.6667, 0.2339], ["Si", 0.3333, 0.1667, 0.2339], ["Si", 0.5, 0.5, 0.2339], ["Si", 0.6667, 0.8333, 0.2339], ["Si", 0.5, 1.0, 0.2339], ["Si", 0.6667, 0.3333, 0.2339], ["Si", 0.8333, 0.6667, 0.2339], ["Si", 0.8333, 0.1667, 0.2339], ["C", 0.1667, 0.6667, 0.2485], ["C", 0.3333, 0.0, 0.2485], ["C", 0.1667, 0.1667, 0.2485], ["C", 0.3333, 0.5, 0.2485], ["C", 0.5, 0.8333, 0.2485], ["C", 0.5, 0.3333, 0.2485], ["C", 0.6667, 0.6667, 0.2485], ["C", 0.8333, 0.0, 0.2485], ["C", 0.6667, 0.1667, 0.2485], ["C", 0.8333, 0.5, 0.2485], ["C", 0.0, 0.8333, 0.2485], ["C", 0.0, 0.3333, 0.2485], ["H", 0.1667, 0.6667, 0.2734], ["H", 0.3333, 0.0, 0.2734], ["H", 0.1667, 0.1667, 0.2734], ["H", 0.3333, 0.5, 0.2734], ["H", 0.5, 0.8333, 0.2734], ["H", 0.5, 0.3333, 0.2734], ["H", 0.6667, 0.6667, 0.2734], ["H", 0.8333, 0.0, 0.2734], ["H", 0.6667, 0.1667, 0.2734], ["H", 0.8333, 0.5, 0.2734], ["H", 0.0, 0.8333, 0.2734], ["H", 0.0, 0.3333, 0.2734], ["O", 0.034, 0.0372, 0.962], ["O", 0.8464, 0.469, 0.7843], ["Ti", 0.7889, 0.3779, 0.8621], ["O", 0.343, 0.5144, 0.7849], ["N", 0.3507, 0.9963, 0.7892], ["O", 0.8151, 0.6484, 0.9605], ["Ti", 0.6876, 0.1714, 0.7035], ["O", 0.175, 0.7962, 0.8953], ["Ti", 0.2129, 0.1936, 0.9391], ["O", 0.1543, 0.3434, 0.6752], ["O", 0.8415, 0.3353, 0.7219], ["N", 0.9772, 0.5124, 0.847], ["N", 0.6996, 0.6927, 0.7756], ["Ti", 0.0254, 0.3401, 0.7055], ["O", 0.5192, 0.2956, 0.8084], ["O", 0.2273, 0.3334, 0.8426], ["O", 0.7675, 0.9553, 0.786], ["Ti", 0.665, 0.6614, 0.6962], ["N", 0.316, 0.667, 0.8451], ["O", 0.5207, 0.5495, 0.84], ["N", 0.3128, 0.6788, 0.9596], ["O", 0.7101, 0.4838, 0.8748], ["O", 0.6702, 0.3203, 0.9635], ["Ti", 0.8285, 0.8412, 0.8068], ["La", 0.5155, 0.4387, 0.7727], ["N", 0.808, 0.8287, 0.7254], ["O", 0.8265, 0.6554, 0.8243], ["N", 0.2455, 0.0833, 0.8365], ["O", 0.1627, 0.8312, 0.9601], ["N", 0.9244, 0.808, 0.8747], ["Ti", 0.1537, 0.6439, 0.867], ["O", 0.1553, 0.5197, 0.7268], ["O", 0.9775, 0.6493, 0.7245], ["Ti", 0.8552, 0.7106, 0.7479], ["O", 0.4633, 0.9678, 0.8415], ["O", 0.5195, 0.0086, 0.9637], ["O", 0.4953, 0.5059, 0.9614], ["Ti", 0.4737, 0.9879, 0.7585], ["N", 0.3339, 0.8168, 0.7275], ["La", 0.6191, 0.4279, 0.928], ["Ti", 0.1711, 0.1423, 0.7172], ["O", 0.6494, 0.987, 0.7248], ["O", 0.8181, 0.0327, 0.9116], ["O", 0.3268, 0.3501, 0.9072], ["Ti", 0.4458, 0.1342, 0.8305], ["Ti", 0.7991, 0.2838, 0.7929], ["Ti", 0.4778, 0.8203, 0.6997], ["Ti", 0.6695, 0.9854, 0.941], ["O", 0.5081, 0.4903, 0.6749], ["Ti", 0.2931, 0.6396, 0.7599], ["O", 0.5289, 0.9066, 0.9077], ["O", 0.9657, 0.2742, 0.7973], ["O", 0.6605, 0.8209, 0.6735], ["La", 0.6882, 0.007, 0.8642], ["O", 0.9415, 0.1751, 0.8579], ["N", 0.1758, 0.0665, 0.9007], ["N", 0.0004, 0.4977, 0.9589], ["N", 0.3242, 0.6872, 0.6754], ["Ti", 0.1142, 0.9039, 0.8681], ["N", 0.6651, 0.8336, 0.9596], ["O", 0.7728, 0.2801, 0.8965], ["O", 0.0106, 0.0196, 0.8106], ["O", 0.7202, 0.8247, 0.8408], ["O", 0.819, 0.1572, 0.9636], ["Ti", 0.1754, 0.694, 0.7019], ["O", 0.6562, 0.6694, 0.9016], ["Ti", 0.8712, 0.0187, 0.7015], ["O", 0.6504, 0.1446, 0.7719], ["O", 0.166, 0.3254, 0.961], ["Ti", 0.3365, 0.8198, 0.8149], ["La", 0.8845, 0.8499, 0.9282], ["O", 0.1648, 0.0478, 0.7512], ["Ti", 0.485, 0.2897, 0.6996], ["N", 0.3469, 0.1735, 0.9589], ["La", 0.4306, 0.6235, 0.9219], ["Ti", 0.3532, 0.5232, 0.8287], ["Ti", 0.6541, 0.8268, 0.7571], ["Ti", 0.8362, 0.5058, 0.6999], ["O", 0.4609, 0.2033, 0.8755], ["N", 0.8391, 0.1669, 0.6776], ["N", 0.464, 0.8217, 0.7792], ["Ti", 0.9745, 0.6273, 0.8114], ["O", 0.9958, 0.5037, 0.6744], ["O", 0.1608, 0.5492, 0.9041], ["O", 0.3294, 0.1676, 0.6753], ["O", 0.5265, 0.9993, 0.6742], ["O", 0.7089, 0.2292, 0.8326], ["La", 0.9733, 0.3008, 0.9235], ["Ti", 0.727, 0.6648, 0.8628], ["O", 0.3599, 0.3103, 0.7271], ["O", 0.5112, 0.6873, 0.7254], ["Ti", 0.2962, 0.2197, 0.8738], ["O", 0.1552, 0.8166, 0.6744], ["N", 0.0142, 0.1783, 0.7259], ["Ti", 0.1647, 0.9715, 0.7961], ["N", 0.8093, 0.6442, 0.6748], ["N", 0.6653, 0.3238, 0.6769], ["O", 0.172, 0.6524, 0.7856], ["O", 0.6879, 0.5235, 0.726], ["La", 0.3703, 0.9974, 0.9236], ["O", 0.5114, 0.1622, 0.7234], ["Ti", 0.1466, 0.6543, 0.9407], ["N", 0.1461, 0.7994, 0.8312], ["O", 0.989, 0.798, 0.7807], ["N", 0.0142, 0.0152, 0.6792], ["Ti", 0.0417, 0.202, 0.825]]}, "definitions": "The barrier for holes is the channel's valence edge less the insulator's, and that for electrons is the insulator's conduction edge less the channel's. By our own rule, the glass's valence edge passes over one filled level for every 20 anions, which in oxides usually puts it 0.2 to 0.7 eV under the highest, and with nitrogen can put it further. Its conduction edge passes over up to as many empty levels that are spread over fewer than ten atoms.", "run_times": ["r²SCAN and HSE06 on the channel's crystal (8 atoms): 8 s on 16 vCPUs (Intel Xeon).", "melt, quench and vibrations of the glass with PET-MAD, 6 runs (106 atoms): 1,909 to 2,407 s each on 4 vCPUs (AMD EPYC).", "r²SCAN relaxation of the glass in the DFT code, 6 runs (106 atoms): 235 to 516 s each on 16 vCPUs (Intel Xeon).", "levels of the glass in the DFT code, once with HSE06 and twice with dielectric-dependent PBE0, 6 runs (106 atoms): 473 to 537 s each on 16 vCPUs (Intel Xeon).", "melt and quench of the insulator on the channel with PET-MAD, 10 runs (274 atoms): 665 to 1,667 s each on 16 vCPUs (AMD EPYC, Intel Xeon).", "r²SCAN relaxation of the stack in the DFT code, 10 runs (370 atoms): 268 to 507 s each on 16 vCPUs (Intel Xeon)."]}